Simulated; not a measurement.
{"series": "Crystals in I4/mmm with 2 B, 1 C, 2 Ni and 1 X in the primitive cell: Hall coefficients", "what_changes": "the element X, and at times its site or the structure's type", "about": "These values are gathered from the members' own records, and the series may have further members that aren't given here. A pair of members is compared in the methods that have both. The methods disagree on it if two put it in opposite orders, each by more than any stated margin, and it's otherwise too close to tell if one is within that margin. Signs are counted likewise. A percentage is null where the mean size is within the margin. Agreement between methods doesn't show that they're right.", "quantities": [{"quantity": "the mean weak-field Hall coefficient at 295 K, for equal mean free paths, in 1e-10 m³/C", "methods_and_checks": ["Plane-wave PAW DFT, on perfect crystals at zero pressure, some of which may really be disordered, or stable only at another pressure or temperature. The main method is r²SCAN. Every method takes the main one's 0 K lattice. The transport is semiclassical, and the scattering isn't calculated: all states are assumed to have equal paths. The mean is a third of the Hall tensor's trace, and is negative for electrons. Our Hall coefficients missed their lab check, which was fixed beforehand for equal paths. In 15 nonmagnetic compounds at room temperature, two of them silicides and none an aluminide, the main method's differed from the measured ones by a median 59%, with one sign wrong, and 5 of 14 elements' signs were wrong too. For equal times the compounds' differed by 57%, with no sign wrong. With the phonons' own scattering they differed by 39%, with no sign wrong, in the 14 that gave a value. Most of the measurements are of films or were read off figures, and three doubtful ones were left out. Other studies of three of our worst misses, which we looked for only afterwards, differ from those used by up to tenfold and lie nearer to ours, so these figures may overstate our errors up to twofold."], "members": [{"member": "YNi2B2C (I4/mmm)", "note": "In HSE06 the program warned of a possible lower state, with a gap or unpaired spins, though true metals can get that warning too. None was searched for.", "r²SCAN": -2.49, "PBEsol": -2.65, "LAK": -2.56, "HSE06": -3.01, "r²SCAN with spin–orbit coupling": -2.51}, {"member": "LaNi2B2C (I4/mmm)", "note": "In HSE06 the program warned of a possible lower state, with a gap or unpaired spins, though true metals can get that warning too. None was searched for. For a field along at least one axis, the Hall coefficient's sign depends on the scattering.", "r²SCAN": -0.745, "PBEsol": -0.832, "LAK": -0.77, "HSE06": -1.28, "r²SCAN with spin–orbit coupling": -0.774}, {"member": "LuNi2B2C (I4/mmm)", "r²SCAN": -2.46, "PBEsol": -2.81, "LAK": -2.44, "HSE06": -2.72, "r²SCAN with spin–orbit coupling": -2.44}], "agreement": {"margin": 0.05, "all methods": {"on_each_member's_sign": {"agree": 3, "disagree": 0}, "on_each_pair's_order": {"agree": 2, "disagree": 1}}, "PBEsol against r²SCAN": {"on_each_member's_sign": {"agree": 3, "disagree": 0}, "on_each_pair's_order": {"agree": 2, "disagree": 0, "too_close_to_tell": 1}, "mean_difference": -0.199, "mean_absolute_difference_as_percent_of_the_mean_size": 10.5, "mean_absolute_difference_in_changes_between_members_as_percent_of_their_mean_size": 15.1}, "LAK against r²SCAN": {"on_each_member's_sign": {"agree": 3, "disagree": 0}, "on_each_pair's_order": {"agree": 2, "disagree": 0, "too_close_to_tell": 1}, "mean_difference": -0.025, "mean_absolute_difference_as_percent_of_the_mean_size": 2.0, "mean_absolute_difference_in_changes_between_members_as_percent_of_their_mean_size": 5.2}, "HSE06 against r²SCAN": {"on_each_member's_sign": {"agree": 3, "disagree": 0}, "on_each_pair's_order": {"agree": 2, "disagree": 0, "too_close_to_tell": 1}, "mean_difference": -0.438, "mean_absolute_difference_as_percent_of_the_mean_size": 23.1, "mean_absolute_difference_in_changes_between_members_as_percent_of_their_mean_size": 15.8}, "r²SCAN with spin–orbit coupling against r²SCAN": {"on_each_member's_sign": {"agree": 3, "disagree": 0}, "on_each_pair's_order": {"agree": 2, "disagree": 0, "too_close_to_tell": 1}, "mean_difference": -0.00967, "mean_absolute_difference_as_percent_of_the_mean_size": 1.2, "mean_absolute_difference_in_changes_between_members_as_percent_of_their_mean_size": 2.8}}}, {"quantity": "the mean weak-field Hall coefficient at 295 K, for equal relaxation times, in 1e-10 m³/C", "methods_and_checks": ["Plane-wave PAW DFT, on perfect crystals at zero pressure, some of which may really be disordered, or stable only at another pressure or temperature. The main method is r²SCAN. Every method takes the main one's 0 K lattice. The transport is semiclassical, and the scattering isn't calculated: all states are assumed to have equal times. The mean is a third of the Hall tensor's trace, and is negative for electrons. Our Hall coefficients missed their lab check, which was fixed beforehand for equal paths. In 15 nonmagnetic compounds at room temperature, two of them silicides and none an aluminide, the main method's differed from the measured ones by a median 59%, with one sign wrong, and 5 of 14 elements' signs were wrong too. For equal times the compounds' differed by 57%, with no sign wrong. With the phonons' own scattering they differed by 39%, with no sign wrong, in the 14 that gave a value. Most of the measurements are of films or were read off figures, and three doubtful ones were left out. Other studies of three of our worst misses, which we looked for only afterwards, differ from those used by up to tenfold and lie nearer to ours, so these figures may overstate our errors up to twofold."], "members": [{"member": "YNi2B2C (I4/mmm)", "note": "In HSE06 the program warned of a possible lower state, with a gap or unpaired spins, though true metals can get that warning too. None was searched for.", "r²SCAN": -1.5, "PBEsol": -1.7, "LAK": -1.51, "HSE06": -1.74, "r²SCAN with spin–orbit coupling": -1.5}, {"member": "LaNi2B2C (I4/mmm)", "note": "In HSE06 the program warned of a possible lower state, with a gap or unpaired spins, though true metals can get that warning too. None was searched for. For a field along at least one axis, the Hall coefficient's sign depends on the scattering.", "r²SCAN": -0.757, "PBEsol": -0.893, "LAK": -0.804, "HSE06": -0.552, "r²SCAN with spin–orbit coupling": -0.721}, {"member": "LuNi2B2C (I4/mmm)", "r²SCAN": -1.49, "PBEsol": -1.78, "LAK": -1.45, "HSE06": -1.48, "r²SCAN with spin–orbit coupling": -1.55}], "agreement": {"margin": 0.05, "all methods": {"on_each_member's_sign": {"agree": 3, "disagree": 0}, "on_each_pair's_order": {"agree": 2, "disagree": 1}}, "PBEsol against r²SCAN": {"on_each_member's_sign": {"agree": 3, "disagree": 0}, "on_each_pair's_order": {"agree": 2, "disagree": 0, "too_close_to_tell": 1}, "mean_difference": -0.209, "mean_absolute_difference_as_percent_of_the_mean_size": 16.7, "mean_absolute_difference_in_changes_between_members_as_percent_of_their_mean_size": 20.7}, "LAK against r²SCAN": {"on_each_member's_sign": {"agree": 3, "disagree": 0}, "on_each_pair's_order": {"agree": 2, "disagree": 0, "too_close_to_tell": 1}, "mean_difference": -0.00567, "mean_absolute_difference_as_percent_of_the_mean_size": 2.6, "mean_absolute_difference_in_changes_between_members_as_percent_of_their_mean_size": 11.7}, "HSE06 against r²SCAN": {"on_each_member's_sign": {"agree": 3, "disagree": 0}, "on_each_pair's_order": {"agree": 2, "disagree": 0, "too_close_to_tell": 1}, "mean_difference": -0.00833, "mean_absolute_difference_as_percent_of_the_mean_size": 12.1, "mean_absolute_difference_in_changes_between_members_as_percent_of_their_mean_size": 59.9}, "r²SCAN with spin–orbit coupling against r²SCAN": {"on_each_member's_sign": {"agree": 3, "disagree": 0}, "on_each_pair's_order": {"agree": 2, "disagree": 0, "too_close_to_tell": 1}, "mean_difference": -0.008, "mean_absolute_difference_as_percent_of_the_mean_size": 2.6, "mean_absolute_difference_in_changes_between_members_as_percent_of_their_mean_size": 12.9}}}, {"quantity": "the transverse magnetoresistance at 295 K, in 10 T and for a path of 10 nm, in %", "methods_and_checks": ["Plane-wave PAW DFT, on perfect crystals at zero pressure, some of which may really be disordered, or stable only at another pressure or temperature. The main method is r²SCAN. Every method takes the main one's 0 K lattice. The transport is semiclassical, and the scattering isn't calculated: all states are assumed to have equal paths. It's a mean over three axes at right angles, and has no lab check."], "members": [{"member": "YNi2B2C (I4/mmm)", "note": "In HSE06 the program warned of a possible lower state, with a gap or unpaired spins, though true metals can get that warning too. None was searched for.", "r²SCAN": 1.4, "PBEsol": 1.4, "LAK": 1.4, "HSE06": 1.4, "r²SCAN with spin–orbit coupling": 1.2}, {"member": "LaNi2B2C (I4/mmm)", "note": "In HSE06 the program warned of a possible lower state, with a gap or unpaired spins, though true metals can get that warning too. None was searched for.", "r²SCAN": 0.64, "PBEsol": 0.62, "LAK": 0.66, "HSE06": 0.34, "r²SCAN with spin–orbit coupling": 0.54}, {"member": "LuNi2B2C (I4/mmm)", "r²SCAN": 1.2, "PBEsol": 1.2, "LAK": 1.2, "HSE06": 1.2, "r²SCAN with spin–orbit coupling": 1.0}], "agreement": {"margin": 0.01, "all methods": {"on_each_member's_sign": {"agree": 3, "disagree": 0}, "on_each_pair's_order": {"agree": 3, "disagree": 0}}, "PBEsol against r²SCAN": {"on_each_member's_sign": {"agree": 3, "disagree": 0}, "on_each_pair's_order": {"agree": 3, "disagree": 0}, "mean_difference": -0.00667, "mean_absolute_difference_as_percent_of_the_mean_size": 0.6, "mean_absolute_difference_in_changes_between_members_as_percent_of_their_mean_size": 2.6}, "LAK against r²SCAN": {"on_each_member's_sign": {"agree": 3, "disagree": 0}, "on_each_pair's_order": {"agree": 3, "disagree": 0}, "mean_difference": 0.00667, "mean_absolute_difference_as_percent_of_the_mean_size": 0.6, "mean_absolute_difference_in_changes_between_members_as_percent_of_their_mean_size": 2.6}, "HSE06 against r²SCAN": {"on_each_member's_sign": {"agree": 3, "disagree": 0}, "on_each_pair's_order": {"agree": 3, "disagree": 0}, "mean_difference": -0.1, "mean_absolute_difference_as_percent_of_the_mean_size": 9.3, "mean_absolute_difference_in_changes_between_members_as_percent_of_their_mean_size": 39.5}, "r²SCAN with spin–orbit coupling against r²SCAN": {"on_each_member's_sign": {"agree": 3, "disagree": 0}, "on_each_pair's_order": {"agree": 3, "disagree": 0}, "mean_difference": -0.167, "mean_absolute_difference_as_percent_of_the_mean_size": 15.4, "mean_absolute_difference_in_changes_between_members_as_percent_of_their_mean_size": 13.2}}}]}